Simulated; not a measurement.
{"formula": "YRuPO", "space_group": "P4/nmm", "property": "band gap", "method": {"name": "HSE06, without phonons or spin–orbit coupling", "program": "dft", "known_error": "In our tests HSE06 closed several narrow gaps, of up to 0.3 eV, and an optical one of 0.75 eV. A zero can also be false where the real crystal has a lower symmetry."}, "notes": ["The calculation keeps the crystal's symmetry, so it could miss a gap that needs orbitals or charges to order, or atoms to pair."], "structure": {"origin_choice": 2, "cell": {"a": 3.964, "c": 7.936}, "sites": [["Y", "2c", 0.25, 0.25, 0.3663], ["Ru", "2a", 0.75, 0.25, 0], ["P", "2c", 0.25, 0.25, 0.8511], ["O", "2b", 0.75, 0.25, 0.5]], "relaxed_in": "r²SCAN", "starting_structure": "a calculated one from the Alexandria database"}, "values": {"band_gap_eV": 0.0}, "ground_state": {"method": "r²SCAN", "program": "dft", "energy_above_hull_meV_per_atom": 0, "band_gap_eV": 0.0, "magnetic_order": "none"}, "run_times": {"this_property": ["HSE06 single point with band energies (8 atoms, 128 k-points, bands at 1 k-point): 13 s on 16 vCPUs (AMD EPYC).", "HSE06 single point (8 atoms, 128 k-points): 15 s on 16 vCPUs (AMD EPYC).", "Together these used 7.5 vCPU-minutes."]}}